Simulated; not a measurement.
{"material": "amorphous SiO₂/largely crystalline HfO₂ with an oxide layer of 75% Ti and 25% Mg", "family": "dipole layers between amorphous silica and largely crystalline hafnia", "design": {"dopant": "Mg", "codopant": "Ti", "share": 75}, "added_cations_1e14_per_cm2": {"Mg": 1.81, "Ti": 5.44}, "method": "Learned potentials made this structure. NEP89 quenched the two films, and PET-MAD relaxed them, and then, with every mass set to 25 u, melted the middle of the stack at 5000 K, held it at 3200 K for 4.5 ps, cooled it to 1400 K in 9 ps and then to 100 K, and relaxed it. r²SCAN at 500 eV (PAW, Γ point, dipole correction) then relaxed it for up to 12 steps, towards 0.12 eV/Å. Atoms tagged 0 stayed where the potentials put them, and those tagged 2 moved as one body. The undoped stacks' and crystalline oxides' values were calculated beforehand in the DFT code, with the same PAW files. A threshold shift is the vacuum step of a blank, which is the same stack with a layer of HfO₂, less this stack's.", "check_against_measurements": "This method missed its check: for six elements, differences between mean shifts were 0.32 V off, where 0.25 was allowed and predicting no change gives 0.44. That supports a large change's direction, and not its size. The other quantities are unchecked. Measured with Ti alone, in other stacks: about +0.25 V for 1 nm of its oxide (Maeng et al., Applied Physics Letters 96, 082905, 2010).", "limits": "There is no silicon channel, gate metal or fixed charge, and the layer was put at the interface by hand. The potentials have no explicit long-range electrostatics. PET-MAD's energies favour large dipoles more than r²SCAN's do, so it probably exaggerates differences between layers. The slab's free faces can set its gap. The melt's height is fixed by an assumed volume for each oxide, which the added thickness mostly repeats.", "note": "This is one small glass. Its step scatters from glass to glass by 0.6 to 1.2 V, depending on the layer, so only the mean of many is a prediction. A state's shares are as the DFT code divides it among the atoms, and another division would give other shares.", "zero_of_the_shifts": "The blank only adds HfO₂ to HfO₂, which should shift nothing, yet its vacuum step lies 0.26 ± 0.05 V from that of the stack with no layer, for an unknown cause. So the zero of these shifts is unsure by about that much, and those from the blank were mostly more negative than the measured ones. This layer's mean shift is negative from the blank and positive from the stack with no layer, so the calculation doesn't show which way it moves a threshold.", "threshold_shift_of_all_cells_V": {"mean": -0.209, "standard_error": 0.064, "cells": 125, "mean_from_the_stack_with_no_layer": 0.057}, "r2SCAN": {"vacuum_step_hafnia_less_silica_eV": -2.306, "slab_gap_eV": 1.982, "highest_filled_state_shares": {"O": 0.95, "Si": 0.04, "Hf": 0.0, "Ti": 0.0, "Mg": 0.01}, "lowest_empty_state_shares": {"O": 0.19, "Si": 0.01, "Hf": 0.02, "Ti": 0.79, "Mg": 0.0}, "threshold_shift_V": 0.41, "largest_force_left_eV_per_angstrom": 0.101, "dopants": {"Mg": {"effective_coordination_number": 3.98, "oxygen_bond_angstrom": 1.971, "share_of_its_oxygens_on_Si": 0.75, "share_of_its_oxygens_on_Hf": 0.12}, "Ti": {"effective_coordination_number": 4.42, "oxygen_bond_angstrom": 1.874, "share_of_its_oxygens_on_Si": 0.43, "share_of_its_oxygens_on_Hf": 0.48}}, "Si_O_Si_bridges": 42, "oxygens_on_one_Si": 13, "O_O_bonds": 0}, "structure_from_the_learned_potentials": {"cell_angstrom": [10.5, 10.5, 29.0], "elements": "O O O O Si Si O Si Si Si Si O O Si O O O O Si O O O Si O O O Si Si O Si Si Si Si O O O O Si O O O Si O Si O O O O Si O O O O O O Si Si O Si O O O O O Si O O O O Si O O Hf O O O O O O O O O O O O O O Hf O Hf O Hf O O Hf O O O O O Hf Hf O Hf O O O O O Hf O Hf Hf Hf O Hf O Hf O Hf O O O O O O Hf Hf Hf O Hf O O O Hf Hf Hf O O O O Hf Hf O O Ti O Ti O O Ti O Ti O O O O O Mg Ti O Ti Mg O O O", "tags": "1110011010111111010010010010010001010111011110111000001101001110101001011121111211222112221122121211212122222221122212121212111222121121211211121111111111111111111111", "positions_angstrom": [[0.873, 5.652, 11.224], [9.039, 8.245, 12.125], [9.527, 8.943, 15.477], [1.158, 9.436, 7.439], [10.282, 9.322, 8.245], [4.755, 5.507, 11.146], [2.43, 0.185, 14.208], [3.871, 9.848, 6.753], [0.902, 0.488, 13.818], [7.702, 5.45, 6.705], [3.655, 0.279, 9.619], [5.277, 7.07, 11.225], [10.34, 4.258, 9.334], [9.447, 8.728, 13.674], [0.302, 9.554, 13.323], [8.488, 2.072, 13.161], [6.388, 6.367, 6.505], [3.134, 5.97, 20.01], [8.786, 3.986, 9.098], [4.925, 8.612, 6.583], [1.918, 3.255, 10.808], [4.45, 1.598, 9.075], [5.206, 7.167, 7.266], [7.406, 8.754, 10.167], [5.641, 7.363, 8.831], [8.546, 9.056, 5.665], [3.024, 5.904, 13.656], [4.771, 2.083, 7.561], [7.656, 3.997, 5.97], [1.236, 4.598, 10.102], [1.164, 9.407, 5.827], [3.706, 4.853, 8.161], [9.131, 0.048, 6.068], [4.608, 4.954, 9.595], [3.899, 6.18, 7.226], [8.053, 3.691, 10.503], [9.299, 10.493, 7.698], [7.482, 4.891, 11.427], [2.766, 7.482, 13.879], [3.509, 5.463, 12.174], [9.624, 7.906, 7.785], [8.84, 9.198, 10.823], [1.617, 5.1, 13.974], [7.878, 0.775, 12.576], [4.526, 10.105, 10.82], [0.422, 7.996, 5.419], [2.228, 0.722, 10.262], [7.567, 6.248, 10.545], [6.498, 7.417, 10.185], [3.931, 3.467, 7.33], [6.352, 2.299, 7.429], [4.395, 0.877, 6.518], [0.125, 0.099, 5.362], [2.744, 9.601, 5.568], [9.695, 7.063, 14.174], [2.196, 1.827, 11.484], [9.46, 7.758, 6.149], [8.121, 10.002, 13.754], [7.792, 2.586, 6.776], [8.871, 6.288, 5.929], [8.406, 5.152, 12.743], [5.942, 4.603, 11.83], [2.062, 9.21, 16.249], [8.246, 1.367, 5.786], [4.793, 0.406, 12.225], [8.867, 2.793, 7.987], [1.021, 1.541, 12.578], [2.251, 5.004, 8.86], [7.91, 5.144, 8.31], [0.87, 4.512, 15.35], [3.472, 9.816, 8.341], [10.15, 9.239, 9.851], [2.16, 2.556, 17.854], [8.595, 7.812, 17.97], [1.494, 9.507, 23.636], [5.692, 9.516, 19.701], [8.366, 6.228, 16.255], [8.962, 0.079, 17.694], [5.716, 5.99, 19.698], [6.737, 6.009, 23.638], [3.085, 7.687, 18.17], [5.827, 4.78, 17.443], [1.809, 7.756, 21.819], [9.552, 9.512, 23.586], [9.548, 6.016, 23.593], [3.387, 0.765, 17.911], [0.403, 6.054, 19.649], [5.589, 0.759, 23.207], [4.339, 4.266, 21.626], [8.181, 6.012, 22.116], [6.316, 0.826, 18.153], [4.59, 7.778, 19.506], [4.339, 0.759, 21.621], [7.064, 4.261, 21.823], [7.231, 6.122, 18.231], [7.063, 0.76, 21.822], [6.028, 7.761, 17.948], [4.295, 6.019, 23.584], [8.408, 6.078, 19.944], [3.19, 2.55, 19.876], [5.593, 4.26, 23.21], [4.66, 0.842, 19.479], [7.063, 7.761, 21.825], [4.474, 4.369, 19.503], [1.812, 0.759, 21.818], [9.591, 0.76, 21.632], [9.551, 2.51, 23.587], [6.738, 9.511, 23.638], [1.809, 4.263, 21.813], [2.927, 9.508, 22.102], [4.296, 9.512, 23.576], [9.799, 0.609, 19.491], [2.023, 9.616, 18.22], [0.346, 0.758, 23.213], [9.59, 4.263, 21.633], [5.588, 7.76, 23.211], [0.897, 1.008, 18.324], [0.347, 4.259, 23.214], [8.86, 2.4, 19.92], [0.344, 7.758, 23.217], [0.533, 9.45, 19.736], [1.493, 6.005, 23.637], [8.425, 9.518, 19.956], [1.494, 2.512, 23.63], [8.192, 4.213, 18.116], [5.715, 2.784, 19.401], [6.776, 2.716, 17.598], [2.929, 6.01, 22.105], [8.179, 9.511, 22.115], [4.296, 2.511, 23.575], [9.618, 4.285, 19.534], [6.737, 2.51, 23.634], [3.212, 4.44, 17.89], [3.228, 9.577, 19.933], [8.181, 2.51, 22.113], [9.865, 7.808, 19.564], [2.928, 2.512, 22.1], [4.03, 5.318, 14.792], [0.763, 3.761, 18.636], [9.591, 7.757, 21.632], [0.554, 7.81, 17.802], [1.879, 6.031, 18.283], [7.137, 9.472, 18.206], [4.338, 7.759, 21.623], [6.837, 7.414, 14.212], [9.884, 7.359, 16.355], [9.898, 4.379, 14.732], [7.95, 6.049, 14.426], [3.687, 1.625, 12.2], [10.38, 0.946, 15.028], [6.088, 9.053, 14.73], [5.287, 2.677, 16.172], [5.27, 4.378, 15.705], [7.092, 9.795, 16.1], [1.598, 3.242, 16.023], [4.824, 9.851, 13.498], [8.06, 2.01, 16.144], [6.897, 4.524, 14.866], [8.437, 3.184, 14.602], [8.828, 0.35, 15.85], [0.814, 5.796, 16.417], [3.079, 9.068, 14.81], [10.421, 5.551, 12.847], [6.298, 0.974, 12.277], [4.697, 8.643, 15.692], [8.634, 0.236, 11.264]]}, "structure_after_r2SCAN": {"cell_angstrom": [10.5, 10.5, 29.0], "elements": "O O O O Si Si O Si Si Si Si O O Si O O O O Si O O O Si O O O Si Si O Si Si Si Si O O O O Si O O O Si O Si O O O O Si O O O O O O Si Si O Si O O O O O Si O O O O Si O O Hf O O O O O O O O O O O O O O Hf O Hf O Hf O O Hf O O O O O Hf Hf O Hf O O O O O Hf O Hf Hf Hf O Hf O Hf O Hf O O O O O O Hf Hf Hf O Hf O O O Hf Hf Hf O O O O Hf Hf O O Ti O Ti O O Ti O Ti O O O O O Mg Ti O Ti Mg O O O", "tags": "1110011010111111010010010010010001010111011110111000001101001110101001011121111211222112221122121211212122222221122212121212111222121121211211121111111111111111111111", "positions_angstrom": [[0.864, 5.763, 11.158], [9.041, 8.399, 12.114], [9.536, 9.15, 15.426], [1.158, 9.436, 7.439], [10.282, 9.322, 8.245], [4.768, 5.582, 11.115], [2.467, 0.397, 14.189], [3.871, 9.848, 6.753], [0.936, 0.652, 13.77], [7.702, 5.45, 6.705], [3.637, 0.294, 9.604], [5.303, 7.142, 11.215], [10.338, 4.225, 9.372], [9.472, 8.919, 13.633], [0.354, 9.706, 13.293], [8.478, 2.248, 13.058], [6.388, 6.367, 6.505], [3.207, 6.223, 19.92], [8.786, 3.986, 9.098], [4.925, 8.612, 6.583], [1.978, 3.365, 10.809], [4.45, 1.598, 9.075], [5.206, 7.167, 7.266], [7.398, 8.838, 10.144], [5.641, 7.363, 8.831], [8.546, 9.056, 5.665], [3.043, 6.109, 13.578], [4.771, 2.083, 7.561], [7.656, 3.997, 5.97], [1.232, 4.655, 10.09], [1.164, 9.407, 5.827], [3.706, 4.853, 8.161], [9.131, 0.048, 6.068], [4.616, 4.981, 9.59], [3.899, 6.18, 7.226], [8.028, 3.743, 10.504], [9.299, 10.493, 7.698], [7.496, 4.976, 11.404], [2.797, 7.698, 13.747], [3.512, 5.571, 12.13], [9.624, 7.906, 7.785], [8.833, 9.303, 10.78], [1.628, 5.341, 13.927], [7.9, 0.929, 12.489], [4.504, 10.142, 10.823], [0.422, 7.996, 5.419], [2.222, 0.791, 10.238], [7.594, 6.33, 10.522], [6.512, 7.485, 10.162], [3.931, 3.467, 7.33], [6.352, 2.299, 7.429], [4.395, 0.877, 6.518], [0.125, 0.099, 5.362], [2.744, 9.601, 5.568], [9.73, 7.254, 14.134], [2.219, 1.921, 11.431], [9.46, 7.758, 6.149], [8.173, 10.197, 13.7], [7.792, 2.586, 6.776], [8.871, 6.288, 5.929], [8.425, 5.288, 12.713], [5.959, 4.703, 11.831], [2.111, 9.387, 16.174], [8.246, 1.367, 5.786], [4.812, 0.52, 12.164], [8.867, 2.793, 7.987], [1.033, 1.672, 12.518], [2.251, 5.004, 8.86], [7.91, 5.144, 8.31], [0.891, 4.737, 15.29], [3.472, 9.816, 8.341], [10.159, 9.269, 9.849], [2.228, 2.804, 17.761], [8.649, 8.057, 17.88], [1.594, 9.764, 23.544], [5.763, 9.774, 19.624], [8.393, 6.454, 16.192], [9.014, 0.332, 17.599], [5.786, 6.234, 19.613], [6.837, 6.266, 23.546], [3.144, 7.938, 18.097], [5.88, 5.034, 17.348], [1.909, 8.014, 21.727], [9.652, 9.769, 23.494], [9.648, 6.274, 23.501], [3.455, 1.004, 17.812], [0.472, 6.301, 19.563], [5.689, 1.017, 23.115], [4.439, 4.524, 21.534], [8.281, 6.27, 22.024], [6.38, 1.08, 18.07], [4.663, 8.032, 19.413], [4.439, 1.017, 21.528], [7.164, 4.519, 21.731], [7.287, 6.362, 18.146], [7.164, 1.018, 21.73], [6.091, 8.014, 17.876], [4.395, 6.276, 23.492], [8.482, 6.337, 19.854], [3.264, 2.804, 19.784], [5.693, 4.518, 23.118], [4.731, 1.099, 19.377], [7.163, 8.018, 21.733], [4.537, 4.625, 19.406], [1.912, 1.017, 21.726], [9.691, 1.018, 21.54], [9.651, 2.768, 23.495], [6.838, 9.768, 23.546], [1.909, 4.52, 21.721], [3.027, 9.766, 22.01], [4.396, 9.769, 23.483], [9.868, 0.862, 19.382], [2.085, 9.871, 18.133], [0.446, 1.016, 23.121], [9.69, 4.52, 21.541], [5.688, 8.017, 23.119], [0.96, 1.26, 18.222], [0.447, 4.517, 23.122], [8.933, 2.651, 19.84], [0.444, 8.015, 23.125], [0.599, 9.706, 19.638], [1.593, 6.263, 23.545], [8.502, 9.771, 19.867], [1.594, 2.77, 23.538], [8.244, 4.456, 18.037], [5.774, 3.039, 19.3], [6.826, 2.971, 17.497], [3.029, 6.268, 22.013], [8.279, 9.768, 22.022], [4.396, 2.769, 23.482], [9.688, 4.532, 19.442], [6.838, 2.768, 23.542], [3.265, 4.697, 17.801], [3.303, 9.833, 19.839], [8.281, 2.768, 22.021], [9.929, 8.059, 19.471], [3.028, 2.769, 22.008], [4.059, 5.59, 14.737], [0.828, 3.987, 18.566], [9.691, 8.015, 21.54], [0.607, 8.052, 17.726], [1.94, 6.286, 18.198], [7.195, 9.727, 18.133], [4.438, 8.016, 21.53], [6.872, 7.612, 14.148], [9.911, 7.58, 16.298], [9.918, 4.57, 14.692], [7.984, 6.249, 14.36], [3.71, 1.728, 12.145], [10.402, 1.145, 14.955], [6.101, 9.233, 14.69], [5.286, 2.914, 16.126], [5.293, 4.609, 15.626], [7.109, 10.024, 16.025], [1.651, 3.478, 15.943], [4.838, 10.017, 13.479], [8.066, 2.235, 16.031], [6.935, 4.724, 14.823], [8.457, 3.388, 14.477], [8.834, 0.583, 15.745], [0.834, 6.009, 16.364], [3.12, 9.254, 14.724], [10.432, 5.742, 12.776], [6.317, 1.076, 12.189], [4.716, 8.782, 15.636], [8.646, 0.354, 11.188]]}, "run_times": ["melt and quench of 2 cells with the learned potential PET-MAD, 64 runs (166 atoms): 2,293 to 5,733 s each on 4 vCPUs (AMD EPYC, Intel Xeon).", "r²SCAN relaxation, 127 runs (166 atoms): 90 to 1,188 s each on 16 vCPUs (AMD EPYC, Intel Xeon).", "HSE06 single point, 4 runs (166 atoms): 429 to 590 s each on 16 vCPUs (AMD EPYC)."]}